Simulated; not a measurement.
{"step": "N(CH3)2* → CH3NCH2* + H*", "covered_by": "C*, 9 in the cell, or 5.9 a nm²", "face": "NbSi₂(10-12)", "about": "Part of a network of reactions for the thermal atomic layer deposition of NbSi2 on itself. The slab was cut from the crystal at rev-vdW-DF2's lattice (a = 4.810, c = 6.607 Å), and is 7.6 Å thick, with its lowest 52% of atoms held and Si outermost. In rev-vdW-DF2 it had the lowest surface energy, by only 1 to 3%, of 24 endings of 6 low-index faces that aren't polar, each in its smallest cell, at chemical potentials midway between those of the film's equilibria with its two neighbouring solids. In rev-vdW-DF2's tests of this slab with Cl, CO and an adatom, a finer k-mesh than the energies' moved an energy of adsorption by up to 0.006 eV (0.5%), a wider cell (where the site was the same) by 0.01 eV (1.0%), and more held layers by 0.03 eV (2.5%), where the percentages are of those energies' mean size.", "method": "Plane-wave PAW DFT in our DFT code. rev-vdW-DF2 made the structures and vibrations, from starts that learned potentials proposed, and r²SCAN+rVV10, optB88-vdW and RPBE are single points on those structures. optB88-vdW is close kin to rev-vdW-DF2, so their agreement shows little. RPBE has no dispersion, so it binds large fragments too weakly, to the slab and to each other. A star marks what is adsorbed. Energies are electronic, with no zero-point energy unless they say so. PET-MAD ran with D3 dispersion. The slab is Nb27Si60, with its lowest 45 atoms held, in a cell of 1.53 nm² by 25 Å, with a dipole correction. Its k-mesh is 2×2 shifted for structures and 3×3 shifted for energies, which are extrapolated from a Gaussian smearing of 0.2 eV. Each energy had a search for lower electronic states. rev-vdW-DF2's also tested for a magnet, and the other methods have spin only where it found one. In a bond or a structure the slab's atoms are marked (s) and the layer's (l), and z is from the slab's highest atom under the layer alone. Atoms count as bonded within 1.22 times the sum of their covalent radii plus 0.1 Å, and hollows of different stacking aren't told apart. Wavenumbers are with the slab held still, so by the reduced mass the stretch of a bond to one of its atoms is too low, by up to about half where that atom is much the lighter. The layer is held still too, so the stretch of a heavy atom's bond to one of its light atoms can be several times too low. The layer's copies are spectators, and whatever the equation names is added to them. Every structure has that same count, which stay whole on the slab but are arranged anew, and its energy is taken against the layer alone, as its own search arranged it, which needn't be the lowest way. What is added can squeeze the spectators into the rest of a small cell, which can cost more than on a wide face at this coverage. Only a metal atom that is added, bare or in a complex, may bond to spectators, and not if one of its ligands is their like. Any other bond to one counts as another species, and so as another step. Whether such a layer would form, or last at a process's temperature, isn't tested here. Each reactant and product is at its lowest found, in a cell of its own with the whole layer.", "the_layer_alone_in_rev-vdW-DF2": {"copies_by_their_bonds": {"C to 1 Nb and 3 Si": 3, "C to 2 Nb and 3 Si": 3, "C to 2 Nb and 1 Si": 3}, "copies_under_a_slab_atom": 3, "it_rebuilds_the_face": "It moves atoms of the slab by up to about 1.2 Å."}, "search": "The learned potential PET-MAD began 18 scans and 40 guesses with the bonds half made, tried tops in 80 further arrangements of the spectators, and refined the lowest. DFT tried 3 of its lowest paths, and a lower one may exist. Moves between sites, of the spectators too, are taken to be faster than the step.", "known_errors": ["Against 15 barriers of small molecules on Ru, Rh, Ir and NiAl, derived from measurements (three are those of functionals that match molecular beams, one of them RPBE), the mean absolute error was 0.41 eV (46% of the mean size) in rev-vdW-DF2, 0.50 (55%) in r²SCAN+rVV10, 0.35 (39%) in optB88-vdW and 0.16 (18%) in RPBE. On average rev-vdW-DF2 put the 7 from the gas 0.56 eV (77%) too low, the 5 splittings on the surface 0.29 eV (31%) too low and the 3 recombinations 0.28 eV (22%) too high. In rev-vdW-DF2, 29 differences between them of over 0.2 eV (0.87 on average) were 58% off, and 86% had the right sign. So rev-vdW-DF2 missed our pass mark (0.2 eV and 25%, with differences under 50% off and 85% right in sign). RPBE met it. Trends between faces are barely tested. No measured case had a halogen, a precursor or a large ligand, or was on Mo or a silicide.", "That check is of clean faces. Among spectators only two values were checked, water's binding among O on Ru and CO's barrier to burning among O on Rh (with 0.44 of a layer, against the measured 0.5), and the mean absolute error was 0.18 eV (20% of the mean size) in rev-vdW-DF2, 0.33 (37%) in r²SCAN+rVV10, 0.18 (21%) in optB88-vdW and 0.27 (30%) in RPBE. These are too few for a pass.", "A lower arrangement may exist. A fragment that is no step's reactant has seldom had such a start.", "Of 161 random states and tops on covered faces, a search twice as long from another seed found one lower by over 0.1 eV for 29 (18%), by 1.12 eV at most, and only a higher one for 25. It found one for 1 of the 2 that had none.", "In 14 random cases with no spin in the narrower cells, VASP's r²SCAN+rVV10 gave the saddles' heights over their two ends within 0.008 eV of this program's on average (1.0% of their mean size), and 0.04 eV at worst."], "outcome": "The top is a saddle that was converged on DFT's forces, with a negative curvature along its mode. DFT relaxations from its two sides gave the structures before and after it. Those could stop at 0.05 eV/Å, so either may be a shelf and no true minimum.", "top_above_the_reactants_eV": {"covered": {"r²SCAN+rVV10": 1.54, "optB88-vdW": 1.35, "RPBE": 1.49}, "clean": {"rev-vdW-DF2": 1.36, "r²SCAN+rVV10": 1.52, "optB88-vdW": 1.45, "RPBE": 1.46}}, "top_above_the_products_eV": {"covered": {"r²SCAN+rVV10": 2.0, "optB88-vdW": 1.51, "RPBE": 1.38}, "clean": {"rev-vdW-DF2": 1.09, "r²SCAN+rVV10": 1.24, "optB88-vdW": 1.17, "RPBE": 1.08}}, "reaction_energy_eV": {"covered": {"r²SCAN+rVV10": -0.46, "optB88-vdW": -0.16, "RPBE": 0.11, "signs": "differ, but only by RPBE's"}, "clean": {"r²SCAN+rVV10": 0.28, "optB88-vdW": 0.28, "RPBE": 0.38}}, "rise_of_the_top_from_the_clean_face_eV": {"r²SCAN+rVV10": 0.77, "optB88-vdW": 0.52, "RPBE": 0.46, "signs": "agree"}, "rates": {"about": "By transition-state theory, at kT/h over the highest in free energy of the top and the two sides, with no tunnelling, diffusion or count of equivalent paths. Where two fragments meet, a constant is per site, and is to be multiplied by both coverages. The adsorbate's atoms vibrate harmonically on a rigid slab, with imaginary modes and those under 50 cm⁻¹ raised to that, which understates the entropy of what is loosely bound. They leave out the layer's own vibrations and the entropy of its arrangements.", "°C": [200, 300, 400], "forward": {"rev-vdW-DF2_zero_point_change_to_the_top_eV": -0.13, "rev-vdW-DF2_prefactor_over_the_top_at_300_°C_per_s": "1.0e+12", "log10_rate_constant_per_s": {"rev-vdW-DF2": [-1.3, 1.1, 2.7], "r²SCAN+rVV10": [-3.1, -0.5, 1.4], "optB88-vdW": [-1.0, 1.3, 2.9], "RPBE": [-2.5, 0.0, 1.8], "range": [2.1, 1.8, 1.5], "range_without_RPBE": [2.1, 1.8, 1.5]}}, "backward": {"rev-vdW-DF2_zero_point_change_to_the_top_eV": -0.03, "rev-vdW-DF2_prefactor_over_the_top_at_300_°C_per_s": "3.8e+13", "log10_rate_constant_per_s": {"rev-vdW-DF2": [-3.7, -0.6, 1.6], "r²SCAN+rVV10": [-7.6, -3.8, -1.2], "optB88-vdW": [-2.3, 0.5, 2.5], "RPBE": [-0.9, 1.7, 3.5], "range": [6.7, 5.5, 4.7], "range_without_RPBE": [5.3, 4.3, 3.7]}}}, "in_rev-vdW-DF2": {"apart": {"N(CH3)2*": "N to 1 Si", "CH3NCH2*": "C to 1 Si; N to 1 Nb and 1 Si", "H*": "H to 1 Nb and 1 Si"}, "along_the_path": {"before": {"eV_against_the_top_on_the_structures_mesh": -1.2, "parting_C1–H3_Å": 1.11, "bonded": "N to 1 Si"}, "top": {"eV_against_the_top_on_the_structures_mesh": 0.0, "parting_C1–H3_Å": 1.95, "bonded": "H to 1 Si; N to 1 Si"}, "after": {"eV_against_the_top_on_the_structures_mesh": 0.0, "parting_C1–H3_Å": 2.21, "bonded": "H to 1 Si; N to 1 Si"}}, "at_the_top": {"bonds_to_the_slab_Å": {"H3–Si(s)": [1.57], "N5–Si(s)": [1.92]}, "own_bonds_Å": {"C1–H2": 1.09, "C1–H4": 1.09, "C1–N5": 1.3, "N5–C6": 1.47, "C6–H7": 1.1, "C6–H8": 1.1, "C6–H9": 1.1}, "bader_charge_e": -0.75, "bader_charges_e": {"C1": 0.59, "H2": 0.09, "H3": -0.55, "H4": 0.07, "C6": 0.3, "H7": 0.07, "H8": 0.02, "H9": 0.04}, "work_function_eV": {"the_layer_alone": 4.73, "with_it": 4.08}, "wavenumbers_cm-1": "50i 92 96 122 218 272 327 463 518 629 746 915 978 1072 1100 1217 1366 1393 1414 1434 1507 1636 2934 2986 3000 3024 3103", "to_the_nearest_spectators_Å": ["H7–C(l) 2.67", "H3–C(l) 2.87", "H3–C(l) 2.89"], "structure_Å": "C1 0.00 0.00 2.00; H2 -0.85 -0.44 1.47; H3 -0.74 1.69 1.35; H4 -0.12 0.34 3.03; N5 1.19 -0.13 1.48; C6 2.35 0.37 2.23; H7 2.69 1.32 1.80; H8 2.09 0.50 3.29; H9 3.17 -0.35 2.14; Si(s) -0.86 2.27 -0.11; Si(s) 1.41 -0.75 -0.32; C(l) 4.02 2.25 -0.32; C(l) 0.71 2.81 -0.86; C(l) -1.89 3.83 -0.21"}}, "doubts": ["Some of these results are doubtful; see the notes after them."], "notes_on_the_results": {"doubts": ["N(CH3)2*, with the layer, moves an atom of the slab by about 1.54 Å, so it doesn't simply lie on the face as that was cut.", "CH3NCH2*, with the layer, moves an atom of the slab by about 1.1 Å, so it doesn't simply lie on the face as that was cut.", "H*, with the layer, moves an atom of the slab by about 1.48 Å, so it doesn't simply lie on the face as that was cut.", "The top, with the layer, moves an atom of the slab by about 1.52 Å, so it doesn't simply lie on the face as that was cut.", "The layer itself may not last. In rev-vdW-DF2 a structure of it in which one of the slab's atoms left its site lay 0.12 eV lower, and was set aside.", "The way on from there wasn't followed, so the barrier may be too low."]}, "run_times": ["a search for a fragment's layers with the learned potential PET-MAD (105 atoms): 4,104 s on 16 vCPUs (AMD EPYC).", "anneals by molecular dynamics, and relaxations with a learned potential, and not DFT (96 atoms): 135 s on one shared H100.", "relaxations with a learned potential, and not DFT (96 atoms): 1 s on one shared H100.", "rev-vdW-DF2 relaxation of a slab in our DFT code, 5 runs (96 atoms): 94 to 255 s each on 16 vCPUs (AMD EPYC).", "rev-vdW-DF2 single point on a slab in our DFT code, with a search for lower electronic states, 6 runs (96 to 105 atoms): 38 to 696 s each on 16 vCPUs (AMD EPYC, Intel Xeon).", "a search for a fragment's poses with the learned potential PET-MAD (96 atoms): 576 s on 16 vCPUs (AMD EPYC).", "a search for a step's saddles with the learned potential PET-MAD, 2 runs (96 to 105 atoms): 660 to 1,506 s each on 16 vCPUs (Intel Xeon).", "a search for a fragment's poses among spectators with the learned potential PET-MAD (105 atoms): 982 s on 16 vCPUs (Intel Xeon).", "rev-vdW-DF2 search for a saddle and its ends in our DFT code, with the learned potential PET-MAD choosing the steps (105 atoms): 4,028 s on 16 vCPUs (Intel Xeon).", "r²SCAN+rVV10 single point on a slab in our DFT code, with a search for lower electronic states, 3 runs (96 to 105 atoms): 139 to 402 s each on 16 vCPUs (AMD EPYC, Intel Xeon).", "optB88-vdW single point on a slab in our DFT code, with a search for lower electronic states, 3 runs (96 to 105 atoms): 43 to 240 s each on 16 vCPUs (AMD EPYC, Intel Xeon).", "RPBE single point on a slab in our DFT code, with a search for lower electronic states, 3 runs (96 to 105 atoms): 56 to 87 s each on 16 vCPUs (AMD EPYC, Intel Xeon).", "rev-vdW-DF2 force constants of an adsorbate by finite differences in our DFT code, 2 runs (105 atoms): 569 to 1,639 s each on 16 vCPUs (Intel Xeon)."]}